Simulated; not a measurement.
{"formula": "Sc4Co3Ru", "space_group": "P4/mmm", "property": "magnetic ground state among collinear orders", "method": {"name": "r²SCAN", "program": "dft", "known_error": "On metals of V to Ni other than oxides and halides in our tests, it told rightly whether a magnet has a net moment or is an antiferromagnet in 82 of 96, made strong magnets' net moments 14% too large on average, and gave moments to 13 of 22 that have no magnetic order. Its competing phases and elements may have used any of our builds. Put on one zero, their energies agreed within 0.13 meV per atom in nine of ten, but about one magnetic run in fifty ended in another state."}, "notes": ["The moments are spins alone, and a site's is that within a sphere whose radius is about 0.4 of its atom's shortest bond.", "A label such as Sc2 counts that element's sites, in the structure's order.", "r²SCAN puts the magnetic metals Cr, Fe and Co too low in energy beside many of their compounds, so one that has been made can seem unstable, most of all where that element is among its competing phases.", "Plain r²SCAN's moments in the antiferromagnetic metals that we tested were about right where the measured ones are large, but 1 to 2 μB too high where those are about 2 μB or less. Plain r²SCAN also gives moments, small or large, to many metals that have no magnetic order."], "caution": "Some of these results are doubtful; see the notes after them.", "values": {"magnetic_order": "antiferromagnetic", "kind_of_order_is_decided_in_this_method": true, "net_moment_μB_per_formula_unit": 0.0, "site_moments_μB": {"Sc2": [0.17, -0.17], "Co1": [1.25, -1.25], "Co2": [1.22, -1.22]}, "list_of_orders": [{"order": "the ground state's order (spins opposed in all of the Co1–Co2 pairs at 3.08 Å, none of the Co1–Co1 pairs at 3.17 Å, all of the Co2–Co2 pairs at 6.31 Å and none at 6.33 Å)", "energy_meV_per_magnetic_atom": -42}, {"order": "spins opposed in all of the Co1–Co2 pairs at 3.08 Å, none of the Co1–Co1 pairs at 3.17 Å, none of the Co2–Co2 pairs at 6.31 Å and none at 6.33 Å", "energy_meV_per_magnetic_atom": -40}, {"order": "spins opposed in half of the Co1–Co2 pairs at 3.08 Å, none of the Co1–Co1 pairs at 3.17 Å, all of the Co2–Co2 pairs at 6.31 Å and none at 6.33 Å", "energy_meV_per_magnetic_atom": -29}, {"order": "parallel spins on Co1 and Co2", "energy_meV_per_magnetic_atom": 0}]}, "structure": {"cell": {"a": 3.182, "c": 12.452}, "sites": [["Sc", "2g", 0, 0, 0.1245], ["Sc", "2g", 0, 0, 0.3739], ["Co", "1c", 0.5, 0.5, 0], ["Co", "2h", 0.5, 0.5, 0.2451], ["Ru", "1d", 0.5, 0.5, 0.5]], "relaxed_in": "r²SCAN", "starting_structure": "a calculated one from the Alexandria database"}, "ground_state": {"method": "r²SCAN", "program": "dft", "energy_above_hull_meV_per_atom": 5}, "notes_on_the_results": {"notes": ["By their coarse meshes of k-points, the list's energies can be several meV off.", "Spins are opposed in all of the Co1–Co2 pairs at 3.05 Å and in none of the Co1–Co1 pairs at 3.18 Å. The spins form alternating (001) layers, 3.0 to 6.3 Å apart.", "This is the lowest state found from 14 collinear starts. The list's distances and energies, per Co, are from rougher runs with fewer k-points, on the structure relaxed from parallel spins. With the two compared states relaxed and with the full k-points, this state lies 41 meV per Co below the state that parallel spins led to. The list leaves out further states, from −24 up."]}}